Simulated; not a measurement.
{"formula": "KAmO4", "space_group": "C2/c", "property": "band gap", "method": {"name": "HSE06, without phonons or spin–orbit coupling", "program": "our DFT code", "known_error": "We have no test on such magnets, and in our tests on four magnetic dioxides of actinides HSE06 missed the measured gap by 0.3 eV on average."}, "notes": ["Whether the gap is direct is judged in the zone of the magnetic cell, which is twice as large as the crystal's primitive cell and folds its bands.", "With americium this gap may depend on the code: in our one test, of its diiodide, VASP's was 0.4 eV narrower than our DFT code's.", "Spin–orbit coupling, which is left out, splits a partly filled f shell, and may change this gap markedly.", "The remaining notes are on the crystal's structure and ground state.", "Rough estimates, from structures that learned potentials relaxed, put some other structures of this formula higher, and DFT didn't calculate them.", "Nearly all the compounds of Am from which the hull is built are copies of like elements' compounds, so a missing competing phase is likelier than usual.", "A partly filled 5f shell has several states in r²SCAN, and a calculation can end in one that is up to 0.1 eV per atom above the lowest, with another gap and another ranking of the magnetic orders. In our tests against measurement, r²SCAN bound trivalent americium too weakly, by about 0.8 eV for each Am atom, and tetravalent by 0.4. So it can make americium divalent where it really isn't.", "r²SCAN puts the filled 5f levels of americium too high and the empty ones too low, so the real gap may be much wider than r²SCAN's, as it was by 1.5 to 2 eV in our tests of three dioxides.", "r²SCAN can choose the wrong magnetic order, or give one to a crystal that really has none."], "caution": "The crystal's structure or ground state is in some doubt; see the notes after the results.", "structure": {"cell": {"a": 12.598, "b": 5.487, "c": 5.759, "beta": 110.89}, "sites": [["K", "4e", 0, 0.201, 0.25], ["Am", "4c", 0.25, 0.25, 0], ["O", "8f", 0.1151, 0.3877, 0.9414], ["O", "8f", 0.1843, -0.0487, 0.1845]], "relaxed_in": "r²SCAN", "starting_structure": "a guess, made by putting other elements into another crystal's structure, with its cell estimated from like compounds, by learned potentials and a fit to DFT's volumes"}, "values": {"band_gap_eV": 1.43, "gap_type": "direct", "least_direct_gap_eV": 1.43, "band_gap_with_spin_orbit_eV": null}, "ground_state": {"method": "r²SCAN", "program": "our DFT code", "energy_above_hull_meV_per_atom": 88, "band_gap_eV": 0.54, "band_gap_with_spin_orbit_eV": 0.37, "magnetic_order": "antiferromagnetic", "kind_of_order_is_decided_in_this_method": false}, "notes_on_the_results": {"notes": ["HSE06 with spin–orbit coupling isn't set up here for magnets. The change that the coupling makes in r²SCAN would leave a gap of 1.25 eV, but what it does to this partly filled shell there needn't hold in HSE06.", "The remaining notes are on the crystal's structure and ground state.", "The ground state's moments on americium are the spins alone, without the orbital moments that spin–orbit coupling brings. The real moments on americium, and their order, may be quite different, or they may vanish.", "The magnetic order is undecided, since the lowest states are too close to rank with confidence."]}, "run_times": {"this_property": ["Our DFT code, HSE06 single point with band energies (24 atoms, 24 k-points, bands at 6 k-points, spin-polarised): 16 min on 16 vCPUs (Intel Xeon).", "Our DFT code, PBEsol+U single point, 3 runs (24 atoms, 8 k-points, spin-polarised): 35 to 69 s each on 4 vCPUs (Intel Xeon), summing to 2.8 min.", "Our DFT code, PBEsol+U search for the lowest filling of the orbitals (24 atoms, 8 k-points, spin-polarised, light settings): 43 s on 4 vCPUs (Intel Xeon).", "Our DFT code, HSE06 single point (24 atoms, 24 k-points, spin-polarised): 7.7 min on 16 vCPUs (Intel Xeon).", "Together these used 6.5 vCPU-hours."]}}